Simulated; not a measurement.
{"formula": "Pt2GaSn", "space_group": "P-6m2", "property": "Bader charges", "method": {"name": "r²SCAN, with Bader's analysis of the density", "program": "our DFT code", "known_error": "In our tests on over 100 crystals, our DFT code's and VASP's mean charges of an element differed by 0.01 e in the median, and by about 0.3 e at most, in perchlorates, where our DFT code's match a calculation with all the electrons."}, "notes": ["A Bader charge is not an oxidation state: in a salt it's usually smaller, and in an alloy it also counts how the atoms share the space.", "Our own script averages the atoms' charges, and gives any maximum of the density on a bond between two like atoms of a non-metal or metalloid to those atoms.", "Electrons between the atoms, as in an electride, count as an atom's unless the density has a maximum there.", "The values leave out spin–orbit coupling."], "values": {"mean_charges_e": {"Pt": -0.88, "Ga": 0.77, "Sn": 0.99}, "mean_basin_volumes_Å3": {"Pt": 21.9, "Ga": 13.7, "Sn": 17.3}}, "structure": {"cell": {"a": 3.974, "c": 5.47}, "sites": [["Pt", "2g", 0, 0, 0.2418], ["Ga", "1c", "1/3", "2/3", 0], ["Sn", "1f", "2/3", "1/3", 0.5]], "relaxed_in": "r²SCAN", "starting_structure": "a calculated one from the Open Quantum Materials Database"}, "ground_state": {"method": "r²SCAN", "program": "our DFT code", "energy_above_hull_meV_per_atom": 35, "magnetic_order": "none"}, "notes_on_the_results": {"notes": ["The remaining notes are on the crystal's structure and ground state.", "Another structure of this formula, one from Alexandria in space group P2_1/m, lies 26 meV per atom below the crystal."]}, "run_times": {"this_property": ["Our DFT code, r²SCAN single point with Bader charges (4 atoms, 3,468 k-points): 34 s on 4 vCPUs (Intel Xeon)."]}}